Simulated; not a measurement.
{"formula": "La3BiTe2", "space_group": "Cmmm", "property": "band gap", "method": {"name": "HSE06, without phonons or spin–orbit coupling", "program": "dft", "known_error": "In our tests HSE06 closed several narrow gaps, of up to 0.3 eV, and an optical one of 0.75 eV. A zero can also be false where the real crystal has a lower symmetry."}, "notes": ["The calculation keeps the crystal's symmetry, so it could miss a gap that needs orbitals or charges to order, or atoms to pair."], "values": {"band_gap_eV": 0.0, "band_gap_with_spin_orbit_eV": null}, "structure": {"cell": {"a": 6.521, "b": 19.554, "c": 6.512}, "sites": [["La", "2a", 0, 0, 0], ["La", "2c", 0.5, 0, 0.5], ["La", "4i", 0, 0.3334, 0], ["La", "4j", 0, 0.1671, 0.5], ["Bi", "4i", 0, 0.1664, 0], ["Te", "2b", 0.5, 0, 0], ["Te", "2d", 0, 0, 0.5], ["Te", "4j", 0, 0.3337, 0.5]], "relaxed_in": "r²SCAN+rVV10", "starting_structure": "a calculated one from the Alexandria database"}, "ground_state": {"method": "r²SCAN+rVV10", "program": "dft", "energy_above_hull_meV_per_atom": 0, "band_gap_eV": 0.0, "band_gap_with_spin_orbit_eV": 0.0, "magnetic_order": "none"}, "notes_on_the_results": {"notes": ["HSE06 with spin–orbit coupling wasn't run, since so plain a metal would have no gap with it either."]}, "run_times": {"this_property": ["HSE06 single point with band energies (12 atoms, 36 k-points, bands at 6 k-points): 28 s on 16 vCPUs (AMD EPYC)."]}}